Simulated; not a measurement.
{"formula": "InF", "space_group": "P6_3/m", "property": "refractive index and optical absorption", "method": {"name": "r²SCAN+rVV10 by independent particles, moved to HSE06's gap, without excitons, local fields, phonons or spin–orbit coupling", "program": "dft", "known_error": "In our tests on 54 crystals with direct gaps over 1.2 eV, it missed the refractive index measured below the gap by 3% on average, while Abbe numbers were about a quarter too high, and absorption near the edge was often only half the measured."}, "notes": ["Local fields would lower the index and the absorption most for light polarised perpendicular to its chains.", "The onsets share the error of HSE06's gap. In our tests on 31 oxides and halides of Zn, Cd, Ga, In, Ge, Sn or Sb, HSE06's gap was nearly always narrower than the measured one, by 0.55 eV on average.", "Coordinates of k are in the reciprocal axes of the conventional cell.", "The remaining notes are on the crystal's structure and ground state.", "The gap of a halide in r²SCAN+rVV10 is typically 25 to 35% too narrow, by our tests."], "caution": "The crystal's structure or ground state is in some doubt; see the notes after the results.", "structure": {"cell": {"a": 9.364, "c": 3.419}, "sites": [["In", "6h", 0.0929, 0.3831, 0.25], ["F", "6h", 0.5569, 0.1262, 0.25]], "relaxed_in": "r²SCAN+rVV10", "starting_structure": "a calculated one from the Alexandria database"}, "values": {"refractive_index_at_long_wavelengths": 2.66, "electronic_permittivity": 7.18, "refractive_index_at_589_nm": 3.69, "refractive_index_at_589_nm_by_polarisation": {"across c": 2.93, "along c": 5.22}, "birefringence_at_long_wavelengths": 0.658, "birefringence_at_589_nm": 2.29, "abbe_number": null, "onset_of_direct_absorption_at_1_per_μm_eV": 1.99, "onset_above_band_gap_eV": 0.61, "onset_of_direct_absorption_at_10_per_μm_eV": 2.03, "direct_absorption_at_589_nm_per_μm": 32, "efficiency_of_an_ideal_solar_cell_0.5_μm_thick_by_direct_absorption_percent": 14.5}, "ground_state": {"method": "r²SCAN+rVV10", "program": "dft", "energy_above_hull_meV_per_atom": 125, "magnetic_order": "none"}, "notes_on_the_results": {"notes": ["Every transition is moved up by 0.28 eV, which makes the least direct gap 1.99 eV, as in HSE06. The band gap in HSE06 is 1.38 eV, and without phonons nothing is absorbed between the two.", "The transition across r²SCAN+rVV10's least direct gap, at a point near k = (0.5, 0, 0.44), is allowed: its Kane energy 2|p|²/m is 4.04 eV, as a mean over polarisations (0.00 across c and 12 along c).", "The polarisations' onsets lie close together: their spread, from where one reaches 1 per μm to where all do, is 0.03 eV.", "Up to 9 eV, the mean ε₂, smoothed by 0.1 eV, has peaks of 8.9 at 2.1 eV, 12 at 3.6 eV and 2.0 at 8.3 eV.", "Light of 589 nm lies above the direct gap, so the index there is the real part of a complex one, which we haven't tested and which can change fast with the wavelength. The mean index doesn't rise from 656 nm to 486, where it is 3.49 and 3.18, so it has no Abbe number.", "The mean indices, the absorption, its onsets and the efficiency are from n and k averaged over the three principal polarisations, whose permittivities are the eigenvalues of the complex tensor. The electronic permittivity is the mean of those eigenvalues in the static limit, and so needn't be the mean index squared. At 589 nm the three polarisations have indices of 2.93, 2.93 and 5.22, and coefficients 4πk/λ of 6.1, 6.1 and 83 per μm. Where the polarisations differ much, a real film or powder can be far from their mean, depending on its grains' size and orientation.", "Sunlight (AM1.5G) offers 33.6 mA/cm² above the band gap of 1.38 eV, of which a film 500 nm thick on a mirror, with no reflection at its front, absorbs 14.8 by direct transitions. With only the radiative loss of a perfect absorber with that gap, a film's efficiency would be 14.5%. With so indirect a gap a real film also absorbs with a phonon's help, as silicon does, and could be far more efficient.", "The remaining notes are on the crystal's structure and ground state.", "Another structure of this formula, one built by analogy with a form of TlF, in space group Pbcm, lies 89 meV per atom below the crystal."]}, "run_times": {"this_property": ["HSE06 single point with band energies (12 atoms, 72 k-points, bands at 5 k-points): 42 s on 16 vCPUs (Intel Xeon).", "r²SCAN+rVV10 single point with independent-particle optics (12 atoms, 72 k-points, 110 bands, k·p interpolation between the k-points): 59 s on 4 vCPUs (Intel Xeon).", "r²SCAN+rVV10 single point with independent-particle optics (12 atoms, 72 k-points, 1 k-point for the optics, 21 empty bands): 28 s on 4 vCPUs (Intel Xeon).", "Together these used 17 vCPU-minutes."]}}